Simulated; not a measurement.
{"formula": "Ni2SiO4", "space_group": "Fd-3m", "property": "relaxed structure and ground state", "method": {"name": "AM05", "program": "VASP 6.6.1", "in_general": "The crystal is relaxed with density functional theory in VASP, a plane-wave PAW code, using AM05, a GGA functional, with spin. DFT starts from a learned potential's guess (PET-MAD or PET-OMat) where that lies near the starting structure, and from the starting structure too where the guess goes far. A few collinear magnetic orders are tried wherever a moment survives, and the relaxation keeps the starting symmetry unless such an order lowers it. All this is at 0 K, for perfectly ordered crystals, without zero-point energy, spin–orbit coupling, a Hubbard U or long-range dispersion forces. VASP gives the energies, forces and stresses, and our own optimiser moves the atoms and the cell, with the stress corrected for the finite cutoff."}, "structure": {"origin_choice": 2, "cell": {"a": 8.022}, "sites": [["Ni", "16c", 0, 0, 0], ["Si", "8b", 0.375, 0.375, 0.375], ["O", "32e", 0.2552, 0.2552, 0.2552]], "relaxed_in": "AM05", "starting_structure": "a measured one from the Crystallography Open Database", "before_relaxation": {"space_group": "Fd-3m", "origin_choice": 2, "cell": {"a": 8.045}, "sites": [["Ni", "16c", 0, 0, 0], ["Si", "8b", 0.375, 0.375, 0.375], ["O", "32e", 0.2561, 0.2561, 0.2561]]}}, "values": {"volume_Å3_per_atom": 9.22, "density_g_per_cm3": 5.39, "band_gap_eV": 0.87, "least_direct_gap_eV": 0.96, "magnetic_order": "antiferromagnetic", "net_spin_moment_μB_per_formula_unit": 0.0, "largest_atomic_spin_moment_μB": 1.52}, "measured": ["Measured at 293 K: a = 8.045 Å (Yamanaka, Physics and Chemistry of Minerals, 1986; COD 9005817). That crystal was made under high pressure. The relaxed volume is 0.9% smaller. In the measured cell, the relaxed fractional coordinates put every atom within 0.02 Å of its measured place."], "notes_on_the_results": {"notes": ["Relaxed Ni₂SiO₄: space group Fd-3m, 14 atoms in the primitive cell, 9.22 Å³ per atom, 5.39 g/cm³", "Neighbours: Ni has 6 O at 2.05 Å [NiO₆ octahedron]. Si has 4 O at 1.66 Å [SiO₄ tetrahedron]. O has 1 Si at 1.66 Å and 3 Ni at 2.05 Å. The shortest Ni–Ni distance is 2.84 Å, Ni–Si 3.33 Å and Si–Si 3.47 Å.", "Elemental O couldn't be calculated in AM05, so there is no formation energy.", "Magnetism: antiferromagnetic, with no net moment. Spins are opposed in 1/3 of the Ni–Ni pairs at 2.84 Å. The spins form (100) layers 2.0 Å apart, two up and two down. The moments within atomic spheres, whose radii are about 0.4 of each atom's shortest bond and so grow with it, are Ni ±1.52; O ±0.16 and ±0.06 μB.", "This is the lowest state found from seven collinear starts. On the structure relaxed from parallel spins, rougher runs with fewer k-points give the states these energies in meV per Ni, by the share of Ni–Ni pairs that are opposed: this order (1/3 at 2.84 Å and 2/3 at 4.91 Å), −14.5; 1/4 at 2.84 Å and half at 4.91 Å, −9.5; 2/3 at 2.84 Å and 1/3 at 4.91 Å, −3.3; parallel, 0. With each relaxed and with the full k-points, this state lies 15.1 meV per Ni below parallel spins. The list leaves out further states, from +19.8 up.", "Band gap (AM05): 0.87 eV, indirect. The least direct gap is 0.96 eV. That is in the zone of the magnetic cell, which is twice as large as the crystal's primitive cell and folds its bands."]}, "run_times": {"this_calculation": ["VASP, AM05 single point, 6 runs (14 atoms): from 24 s (4×4×4 k-mesh, light settings) to 80 s (6×6×6 k-mesh, spin-polarised) on 16 vCPUs, summing to 4.9 min.", "VASP, AM05 single point, 4 runs (28 atoms, spin-polarised): from 2.0 min to 2.9 min (both of those: 32 k-points, light settings) on 32 vCPUs (AMD EPYC), summing to 9.8 min.", "The learned potential PET-OMat, finite-difference Hessian to precondition DFT's relaxation, 2 runs: 9 s (14 atoms) and 14 s (28 atoms) on 4 vCPUs (AMD EPYC).", "VASP, AM05 relaxation (14 atoms, 4×4×4 k-mesh, spin-polarised, 4 steps): 2.1 min on 16 vCPUs (AMD EPYC).", "VASP, AM05 relaxation (28 atoms, 108 k-points, spin-polarised, 3 steps): 6.2 min on 32 vCPUs (AMD EPYC).", "VASP, AM05 single point with band energies (28 atoms, 108 k-points, bands at 105 k-points, spin-polarised): 12 min on 32 vCPUs (AMD EPYC).", "Together these used 17 vCPU-hours."]}}